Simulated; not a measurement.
{"formula": "Y2ScCSb", "space_group": "P4/mmm", "property": "plasma frequency and Fermi velocity", "method": {"name": "r²SCAN", "program": "The DFT code and BoltzTraP2 26.3.1", "known_error": "In our tests on 28 metals, its plasma frequencies missed the measured ones by 13% in the median and were mostly too high, most of all in the magnets Fe and FeSn, at 1.7 and 2.6 times the measured."}, "notes": ["BoltzTraP2 interpolated the bands from 189 irreducible k-points. The sums over the Fermi surface are at 300 K, without spin–orbit coupling. The plasma frequency is Drude's, unscreened. All electrons are taken to have one mean free path λ, which isn't calculated. Correlations that make electrons heavier are left out."], "structure": {"cell": {"a": 4.877, "c": 4.54}, "sites": [["Y", "2e", 0, 0.5, 0.5], ["Sc", "1a", 0, 0, 0], ["C", "1b", 0, 0, 0.5], ["Sb", "1c", 0.5, 0.5, 0]], "relaxed_in": "r²SCAN", "starting_structure": "a calculated one from the Alexandria database"}, "values": {"plasma_frequency_eV": 4.21, "rms_fermi_velocity_1e5_m_per_s": 4.73, "resistivity_times_mean_free_path_1e-16_ohm_m2": 13.7, "lowest_plasma_frequency_eV": 4.21, "highest_plasma_frequency_eV": 4.22, "resistivity_times_mean_free_path_along_best_axis_1e-16_ohm_m2": 13.5, "resistivity_times_mean_free_path_along_worst_axis_1e-16_ohm_m2": 13.8}, "ground_state": {"method": "r²SCAN", "program": "dft", "energy_above_hull_meV_per_atom": 91, "magnetic_order": "none"}, "notes_on_the_results": {"notes": ["The plasma frequency is 4.22 eV in the ab plane and 4.21 along c, with a root mean square of 4.21. On their own k-mesh, these sums have 0.66 states per eV and atom at the Fermi level.", "The resistivity times λ is 13.8 × 10⁻¹⁶ Ω m² in the ab plane and 13.5 along c, with a harmonic mean of 13.7."]}, "run_times": {"this_property": ["r²SCAN single point with band energies, 3 runs (5 atoms, 384 k-points): from 11 s (bands at 75 k-points) to 17 s (bands at 320 k-points) on 4 vCPUs (AMD EPYC), summing to 39 s.", "BoltzTraP2, band interpolation and Boltzmann transport, 2 runs (5 atoms, 5 bands): 4 s (75 irreducible k-points) and 5 s (189 irreducible k-points) on 4 vCPUs (Intel Xeon).", "Together these used 3.2 vCPU-minutes."]}}